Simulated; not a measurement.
{"formula": "MgCo2", "space_group": "P6_3/mmc", "property": "magnetic moments under pressure", "method": {"name": "r²SCAN, from cells of slightly less and more volume with the shape and atoms relaxed, at 0 K", "program": "dft", "known_error": "In our tests of r²SCAN on three strongly magnetic metals, the net moment's fall with pressure was within 12% of the measured one in two of them, but three times too small in YFe₂, and in 29 crystals whose d ln m/d ln V was 1 or more, another meta-GGA found no magnetic order in half, and typically differed by a factor of two in the rest."}, "notes": ["The remaining notes are on the crystal's structure and ground state.", "r²SCAN puts the magnetic metals Cr, Fe and Co too low in energy beside many of their compounds, so one that has been made can seem unstable, most of all where that element is among its competing phases.", "r²SCAN can give a metal moments that are too large, or that the real one lacks, and can choose the wrong order."], "structure": {"cell": {"a": 4.82, "c": 7.868}, "sites": [["Mg", "4f", "1/3", "2/3", 0.0621], ["Co", "2a", 0, 0, 0], ["Co", "6h", 0.8305, 0.661, 0.25]], "relaxed_in": "r²SCAN", "starting_structure": "a calculated one from the Materials Project"}, "values": {"log_moment_slope_with_log_volume": 0.63, "hydrostatic_bulk_modulus_GPa": 121}, "ground_state": {"method": "r²SCAN", "program": "dft", "energy_above_hull_meV_per_atom": 24, "magnetic_order": "ferromagnetic"}, "notes_on_the_results": {"notes": ["With 2% less and more volume (steps of 0.02 in ln V), and the shape and atoms relaxed, in the same magnetic order, the pressure changes by +2.56 and −2.28 GPa, which is a bulk modulus of 121 GPa. Each 1% of volume changes a by 0.32% and c by 0.35%.", "The integral of the spin density's size, which is 1.38 μB per atom, changes by −1.27% when squeezed and by +1.26% when stretched, so d ln m/d ln V is 0.63. The net moment changes by −0.044 and +0.049 μB per formula unit.", "The remaining notes are on the crystal's structure and ground state.", "Another structure of this formula, in space group P6_3/mmc too but with its atoms arranged differently, lies 5 meV per atom below the crystal."]}, "run_times": {"this_property": ["r²SCAN relaxation in a fixed cell, 5 runs (12 atoms, 700 k-points, spin-polarised): from 14 s (1 step) to 31 s (4 steps) on 16 vCPUs (AMD EPYC), summing to 1.8 min."]}}